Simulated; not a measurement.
{"formula": "Ca2Ir2O7", "space_group": "Fd-3m", "property": "band gap", "method": {"name": "HSE06, without phonons or spin–orbit coupling", "program": "dft", "known_error": "We have no test on such magnets, and in our tests on 44 magnetic insulators of 3d metals HSE06 missed the measured gap by 0.7 eV on average."}, "notes": ["The least direct gap is taken within one spin.", "In our tests on eight semiconductors of Ru or Ir, HSE06's gaps were 0.3 eV wider than measured on average, and r²SCAN's were the nearer in six.", "HSE06 with spin–orbit coupling isn't set up here for magnets.", "Spin–orbit coupling, which is left out, may change this gap.", "An atomic sphere holds only a third to three quarters of a 4d or 5d ion's spin.", "The remaining notes are on the crystal's structure and ground state.", "Without a U, r²SCAN can turn an insulating oxide or halide with moments into a metal.", "r²SCAN can give a metal moments that are too large, or that the real one lacks, and can choose the wrong order."], "caution": "Some of these results are doubtful; see the notes after them.", "values": {"band_gap_eV": 0.14, "gap_type": "indirect", "valence_top_at": "Γ", "conduction_bottom_at": "L", "least_direct_gap_eV": 0.29, "least_direct_gap_at": "L", "band_gap_with_spin_orbit_eV": null, "sizes_of_the_largest_moments_within_atomic_spheres_μB": {"Ir": 0.79}}, "structure": {"origin_choice": 2, "cell": {"a": 10.189}, "sites": [["Ca", "16c", 0, 0, 0], ["Ir", "16d", 0.5, 0.5, 0.5], ["O", "8a", 0.125, 0.125, 0.125], ["O", "48f", 0.4279, 0.125, 0.125]], "relaxed_in": "r²SCAN", "starting_structure": "a calculated one from the Alexandria database"}, "ground_state": {"method": "r²SCAN", "program": "dft", "energy_above_hull_meV_per_atom": 0, "band_gap_eV": 0.0, "band_gap_with_spin_orbit_eV": 0.0, "magnetic_order": "ferromagnetic"}, "notes_on_the_results": {"notes": ["Both edges belong to the majority spin.", "HSE06's state is the lower of two that were found with the d or f orbitals filled differently, by 14 meV per atom.", "The moments change markedly in HSE06: one on Ir is 0.79 μB, against 0.19 μB in r²SCAN.", "HSE06's run for the gap ends with other moments than the ground state's: the net moment per formula unit goes from 0.91 to 0.00 μB and some moments are opposed to the others.", "HSE06 can hold up moments and open a false gap in a compound of a 4d or 5d metal that is really a metal, as many ruthenates and molybdates are.", "The remaining notes are on the crystal's structure and ground state.", "The moments vanish in a run with spin–orbit coupling, so the magnetic order that is given may exist only without it."]}, "run_times": {"this_property": ["HSE06 single point with band energies (22 atoms, 4×4×4 k-mesh, bands at 6 k-points, spin-polarised): 15 min on 16 vCPUs (AMD EPYC).", "HSE06 single point with band energies, 2 runs (22 atoms, 4×4×4 k-mesh, spin-polarised): 9.3 min (bands at 6 k-points) and 10 min (bands at 7 k-points) on 32 vCPUs (AMD EPYC).", "PBEsol+U single point, 3 runs (22 atoms, 2×2×2 k-mesh, spin-polarised): 19 to 71 s each on 4 vCPUs (AMD EPYC), summing to 1.9 min.", "PBEsol+U search for the lowest filling of the orbitals (22 atoms, 2×2×2 k-mesh, spin-polarised, light settings): 4.6 min on 4 vCPUs (AMD EPYC).", "PBEsol+U single point, 4 runs (22 atoms, 2×2×2 k-mesh, spin-polarised): 14 to 19 s each on 4 vCPUs (AMD EPYC), summing to 66 s.", "Together these used 15 vCPU-hours."]}}